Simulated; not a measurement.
{"formula": "Mn2Pd3Pt", "space_group": "Cmmm", "property": "Bader charges", "method": {"name": "r²SCAN, with Bader's analysis of the density", "program": "our DFT code", "known_error": "In our tests on over 100 crystals, our DFT code's and VASP's mean charges of an element differed by 0.01 e in the median, and by about 0.3 e at most, in perchlorates, where our DFT code's match a calculation with all the electrons."}, "notes": ["Sites are numbered by element in the order of the structure's list, and are given only where an element's atoms differ by 0.05 e or more.", "A Bader charge is not an oxidation state: in a salt it's usually smaller, and in an alloy it also counts how the atoms share the space.", "Our own script averages the atoms' charges, and gives any maximum of the density on a bond between two like atoms of a non-metal or metalloid to those atoms.", "Electrons between the atoms, as in an electride, count as an atom's unless the density has a maximum there.", "The values leave out spin–orbit coupling.", "The remaining notes are on the crystal's structure and ground state.", "r²SCAN can give a metal moments that are too large, or that the real one lacks, and can choose the wrong order.", "r²SCAN's large moments on Mn made several metals' volumes over 5% too large in our tests."], "values": {"mean_charges_e": {"Mn": 0.91, "Pd": -0.39, "Pt": -0.64}, "charges_of_unlike_sites_e": {"Pd1": -0.26, "Pd2": -0.46}, "mean_basin_volumes_Å3": {"Mn": 11.1, "Pd": 16.3, "Pt": 18.2}}, "structure": {"cell": {"a": 3.938, "b": 11.841, "c": 3.83}, "sites": [["Mn", "4i", 0, 0.3389, 0], ["Pd", "2c", 0.5, 0, 0.5], ["Pd", "4j", 0, 0.1695, 0.5], ["Pt", "2a", 0, 0, 0]], "relaxed_in": "r²SCAN", "starting_structure": "a calculated one from the Alexandria database"}, "ground_state": {"method": "r²SCAN", "program": "our DFT code", "energy_above_hull_meV_per_atom": 27, "magnetic_order": "antiferromagnetic"}, "run_times": {"this_property": ["Our DFT code, r²SCAN single point with Bader charges (6 atoms, 972 k-points, spin-polarised): 2.5 min on 4 vCPUs (Intel Xeon)."]}}